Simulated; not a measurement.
{"formula": "Y5Co2Sn", "space_group": "I4/mcm", "property": "altermagnetism and spin splitting", "method": {"name": "r²SCAN", "program": "dft", "known_error": "Its classing of a given order agreed with a second analysis for all 137 antiferromagnets in our tests, so it is as sure as the calculated order and structure."}, "notes": ["The values leave out spin–orbit coupling.", "The remaining notes are on the crystal's structure and ground state.", "r²SCAN puts the magnetic metals Cr, Fe and Co too low in energy beside many of their compounds, so one that has been made can seem unstable, most of all where that element is among its competing phases.", "r²SCAN can give a metal moments that are too large, or that the real one lacks, and can choose the wrong order."], "caution": "The crystal's structure or ground state is in some doubt; see the notes after the results.", "structure": {"cell": {"a": 7.588, "c": 14.067}, "sites": [["Y", "4c", 0, 0, 0], ["Y", "16l", 0.1676, 0.6676, 0.1355], ["Co", "8h", 0.3944, 0.8944, 0], ["Sn", "4a", 0, 0, 0.25]], "relaxed_in": "r²SCAN", "starting_structure": "a calculated one from the Alexandria database"}, "values": {"is_altermagnet": false, "largest_spin_moment_within_a_sphere_μB": 1.44, "best_other_order_less_best_altermagnet_meV_per_magnetic_atom": -66}, "ground_state": {"method": "r²SCAN", "program": "dft", "energy_above_hull_meV_per_atom": 41, "magnetic_order": "antiferromagnetic"}, "notes_on_the_results": {"notes": ["In the calculated order, spins are parallel out to 2.27 Å, and opposed in half of the Co–Co pairs at 4.38 Å and in all at 6.20 Å. The real crystal's pattern can be another.", "It isn't an altermagnet, since a translation takes one spin's atoms to the other's, which makes the two spins' bands the same at every k-point. Of the orders that were searched, the best altermagnet lies 66 meV per Co higher. That compares the best order of each sort on the structure and k-points of the search's rougher runs, and so leaves out what each gains by relaxing.", "The remaining notes are on the crystal's structure and ground state.", "In its magnetic order, a distortion strains the crystal by up to 0.5%, which is averaged out in the structure that is given."]}}